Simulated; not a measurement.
{"formula": "TiNiPt2", "space_group": "P4/mmm", "property": "electric field gradients and quadrupole couplings", "method": {"name": "r²SCAN", "program": "our DFT code", "known_error": "These runs use's own PAW data, which differ from the ground state's."}, "notes": ["The gradients are for atoms at rest. Vzz is the tensor's principal value of largest size. A coupling is the size of eQVzz/h, for the isotope's tabulated quadrupole moment Q (Stone, IAEA, INDC(NDS)-0833, 2021).", "Spin–orbit coupling is left out, which can move the gradients at and beside Pt. In our tests it moved some heavy elements' by next to nothing, and Bi's in Bi₂Se₃ by over half.", "We haven't compared a gradient at Pt with measurement, so the known error doesn't cover it."], "caution": "Some of these results are doubtful; see the notes after them.", "values": {"sites": {"Ti": {"Vzz_1e21_V_per_m2": -1.16, "asymmetry": 0.0, "isotope": "49Ti", "quadrupole_coupling_size_MHz": 6.95, "highest_NQR_line_MHz": 1.49}, "Ni": {"Vzz_1e21_V_per_m2": -2.76, "asymmetry": 0.0, "isotope": "61Ni", "quadrupole_coupling_size_MHz": 10.8, "highest_NQR_line_MHz": 5.41}, "Pt": {"Vzz_1e21_V_per_m2": 11.6, "asymmetry": 0.79, "Vzz_axis": "along c"}}}, "structure": {"cell": {"a": 3.864, "c": 3.726}, "sites": [["Ti", "1a", 0, 0, 0], ["Ni", "1c", 0.5, 0.5, 0], ["Pt", "2e", 0, 0.5, 0.5]], "relaxed_in": "r²SCAN", "starting_structure": "a calculated one from the Alexandria database"}, "ground_state": {"method": "r²SCAN", "program": "our DFT code", "energy_above_hull_meV_per_atom": 0, "magnetic_order": "none"}, "notes_on_the_results": {"notes": ["By Löwdin's projections in our DFT code, Pt's d orbitals hold 8.97 electrons, and dxy + dx²−y² − (dxz + dyz)/2 − dz² is −0.03, with z along the axis of Vzz. These counts move charge from anions to cations, so they compare only between sites with like neighbours, and to about 0.03 electron. A positive imbalance makes Vzz more positive, but uneven p orbitals, which aren't counted, often outweigh it.", "The gradient at Pt is what is left of large parts that cancel.", "The gradient at Ni is less sure than the known error says. In our repeats of gradients over 0.3 × 10²¹ V/m² that passed our other checks, our DFT code's and VASP's sizes differed by over a quarter at 17 of 48 sites of Ni, against 4% of the sites of most other elements.", "At Ti and Ni, a coarser mesh of k-points may change the gradient by up to a quarter, or by 0.04 × 10²¹ V/m² where it is small."]}, "run_times": {"this_property": ["Our DFT code, r²SCAN single point with electric field gradients (4 atoms, 17,640 k-points): 61 s on 4 vCPUs (Intel Xeon).", "Our DFT code, r²SCAN single point with electric field gradients on a coarser k-mesh as a check (4 atoms, 6,750 k-points): 65 s on 4 vCPUs (Intel Xeon).", "Our DFT code, r²SCAN single point (4 atoms, 3,718 k-points): 25 s on 4 vCPUs (AMD EPYC).", "Together these used 10 vCPU-minutes."]}}